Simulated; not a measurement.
{"formula": "Rb2In2As2O", "space_group": "C2/m", "property": "band gap", "method": {"name": "HSE06, without phonons or spin–orbit coupling, but for the values that name the coupling", "program": "dft", "known_error": "In our tests on 150 semiconductors to which it gave 1 to 4 eV, HSE06 missed the measured gap by 0.3 eV on average, and was up to about 1 eV too narrow in ionic ones."}, "notes": ["In our tests on 16 gaps under 4 eV, HSE06 with the coupling was 0.2 eV narrower than measured on average, and it can be 1 eV narrower in an ionic crystal."], "structure": {"cell": {"a": 12.992, "b": 4.281, "c": 7.939, "beta": 121.1}, "sites": [["Rb", "4i", 0.4474, 0, 0.6915], ["In", "4i", 0.178, 0, 0.0694], ["As", "4i", 0.1924, 0, 0.7365], ["O", "2a", 0, 0, 0]], "relaxed_in": "r²SCAN+rVV10", "starting_structure": "a calculated one from the Alexandria database"}, "values": {"band_gap_eV": 1.6, "gap_type": "direct", "valence_top_at": "Γ", "conduction_bottom_at": "Γ", "least_direct_gap_eV": 1.6, "band_gap_with_spin_orbit_eV": 1.51}, "ground_state": {"method": "r²SCAN+rVV10", "program": "dft", "energy_above_hull_meV_per_atom": 0, "band_gap_eV": 1.28, "magnetic_order": "none"}, "notes_on_the_results": {"notes": ["The gap with spin–orbit coupling is HSE06's, less the 0.09 eV that the coupling takes from the gap in r²SCAN on this structure."]}, "run_times": {"this_property": ["HSE06 single point with band energies (7 atoms, 108 k-points, bands at 2 k-points): 28 s on 16 vCPUs (Intel Xeon).", "r²SCAN single point, 2 runs (7 atoms): 9 s (48 k-points) and 24 s (225 k-points) on 4 vCPUs (Intel Xeon).", "r²SCAN single point with band energies, 2 runs (7 atoms, 48 k-points): 9 s (bands at 5 k-points) and 21 s (bands at 105 k-points) on 4 vCPUs (Intel Xeon).", "r²SCAN+SOC single point with band energies (7 atoms, 48 k-points, with a search for the band edges over many further k-points): 15 s on 16 vCPUs (Intel Xeon).", "Together these used 16 vCPU-minutes.", "Of these, the runs added for a study of the band edges with spin–orbit coupling (methods run: r²SCAN, r²SCAN+SOC) used 8.2 vCPU-minutes.", "A calculation may also rest on runs that weren't added for it."]}}